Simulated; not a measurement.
{"formula": "Mn3FeN4", "space_group": "I-42m", "property": "Bader charges", "method": {"name": "r²SCAN, with Bader's analysis of the density", "program": "our DFT code", "known_error": "In our tests on over 100 crystals, our DFT code's and VASP's mean charges of an element differed by 0.01 e in the median, and by about 0.3 e at most, in perchlorates, where our DFT code's match a calculation with all the electrons."}, "notes": ["A Bader charge is not an oxidation state: in a salt it's usually smaller, and in an alloy it also counts how the atoms share the space.", "Our own script averages the atoms' charges, and gives any maximum of the density on a bond between two like atoms of a non-metal or metalloid to those atoms.", "Electrons between the atoms, as in an electride, count as an atom's unless the density has a maximum there.", "The remaining notes are on the crystal's structure and ground state.", "r²SCAN can give a metal moments that are too large, or that the real one lacks, and can choose the wrong order.", "r²SCAN's large moments on Mn made several metals' volumes over 5% too large in our tests."], "structure": {"cell": {"a": 4.427, "c": 8.998}, "sites": [["Mn", "2a", 0, 0, 0], ["Mn", "4d", 0, 0.5, 0.25], ["Fe", "2b", 0, 0, 0.5], ["N", "8i", 0.252, 0.252, 0.377]], "relaxed_in": "r²SCAN", "starting_structure": "a calculated one from the Alexandria database"}, "values": {"mean_charges_e": {"Mn": 1.47, "Fe": 1.28, "N": -1.42}, "mean_basin_volumes_Å3": {"Mn": 9.4, "Fe": 9.8, "N": 12.5}}, "ground_state": {"method": "r²SCAN", "program": "our DFT code", "energy_above_hull_meV_per_atom": 69, "magnetic_order": "ferrimagnetic"}, "run_times": {"this_property": ["Our DFT code, r²SCAN single point with Bader charges (8 atoms, 972 k-points, spin-polarised): 71 s on 4 vCPUs (AMD EPYC)."]}}